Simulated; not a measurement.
{"formula": "Ca2ZnIn8", "space_group": "P4/mmm", "property": "plasma frequency and Fermi velocity", "method": {"name": "r²SCAN", "program": "The DFT code and BoltzTraP2 26.3.1", "known_error": "In our tests on 28 metals, its plasma frequencies missed the measured ones by 13% in the median and were mostly too high, most of all in the magnets Fe and FeSn, at 1.7 and 2.6 times the measured."}, "notes": ["BoltzTraP2 interpolated the bands from 1245 irreducible k-points. The sums over the Fermi surface are at 300 K, without spin–orbit coupling. The plasma frequency is Drude's, unscreened. All electrons are taken to have one mean free path λ, which isn't calculated. Correlations that make electrons heavier are left out."], "structure": {"cell": {"a": 4.81, "c": 11.983}, "sites": [["Ca", "2g", 0, 0, 0.3121], ["Zn", "1a", 0, 0, 0], ["In", "2e", 0, 0.5, 0.5], ["In", "2h", 0.5, 0.5, 0.3046], ["In", "4i", 0, 0.5, 0.1279]], "relaxed_in": "r²SCAN", "starting_structure": "a calculated one from the Alexandria database"}, "values": {"plasma_frequency_eV": 5.73, "rms_fermi_velocity_1e5_m_per_s": 8.77, "resistivity_times_mean_free_path_1e-16_ohm_m2": 14.0, "lowest_plasma_frequency_eV": 5.41, "highest_plasma_frequency_eV": 5.88, "resistivity_times_mean_free_path_along_best_axis_1e-16_ohm_m2": 13.8, "resistivity_times_mean_free_path_along_worst_axis_1e-16_ohm_m2": 14.5}, "ground_state": {"method": "r²SCAN", "program": "dft", "energy_above_hull_meV_per_atom": 42, "magnetic_order": "none"}, "notes_on_the_results": {"notes": ["The plasma frequency is 5.88 eV in the ab plane and 5.41 along c, with a root mean square of 5.73. On their own k-mesh, these sums have 0.41 states per eV and atom at the Fermi level.", "The resistivity times λ is 13.8 × 10⁻¹⁶ Ω m² in the ab plane and 14.5 along c, with a harmonic mean of 14.0."]}, "run_times": {"this_property": ["r²SCAN single point with band energies (11 atoms, 192 k-points, bands at 40 k-points): 25 s on 4 vCPUs (AMD EPYC).", "r²SCAN single point with band energies, 8 runs (11 atoms, 192 k-points): from 14 s (bands at 192 k-points) to 40 s (bands at 1,245 k-points) on 16 vCPUs (AMD EPYC), summing to 2.9 min.", "BoltzTraP2, band interpolation and Boltzmann transport, 5 runs (11 atoms): from 11 s (6 bands, 40 irreducible k-points) to 23 s (7 bands, 1,245 irreducible k-points) on 4 vCPUs (AMD EPYC), summing to 70 s.", "Together these used 52 vCPU-minutes."]}}